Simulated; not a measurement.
{"material": "amorphous Ge₇₄Bi₂₀Al₆ oxide", "family": "optical oxide films and glasses", "design": {"base": "Ge", "second": "Al", "second_percent": 6, "third": "Bi", "third_percent": 20, "fourth": null, "fourth_percent": 0}, "nominal_atomic_percent": {"Al": 2.09, "Bi": 6.97, "Ge": 25.78, "O": 65.16}, "method": "One cell of this glass, which learned potentials quenched from the melt and DFT then relaxed. One cell's values scatter about the glass's. Springs kept the hot anions from pairing. So fast a quench leaves more disorder than a real glass has, and the composition may really crystallise or unmix. VASP then calculated the cells in r²SCAN+rVV10 at one k-point, without spin. A cell counts as relaxed if no force is over 0.15 eV/Å. A learned potential proposes how the ions follow a strain or a field, and directions in which it slides are pinned. That can leave one cell's modulus a fifth too high. The moduli are Voigt's averages, an upper bound. Neighbours are counted within 1.32 times the cation's usual distance to its three nearest anions, and their means are over the cations. The mean bond length averages each kind of bond's median. The formation energy is from the elements' crystals and molecules, whose runs had their own cutoff and k-meshes, with no correction. The electrons' responses are plain r²SCAN's. ε∞ and the Born charges are from our DFT code, by perturbation theory on a 3×3×3 mesh, and the ions' part of κ from its r²SCAN+rVV10 forces at one k-point. For the charges and the ions' part, our DFT code first relaxed each cell's atoms and volume again, in r²SCAN+rVV10. ε∞, the other values and any relaxed structure shown are of the cells as VASP had relaxed them. The spectrum is VASP's, of independent electrons on a 2×2×2 mesh, with the empty bands raised by HSE06's shift. Tauc's line is fitted where α is 30,000 to 200,000 per cm, and no gap is given where it ends well below the cells' lowest transitions. The index is at 633 nm, from our DFT code's ε∞, with that spectrum's dispersion.", "check_against_measurements": {"summary": "Against measurements on dense films and bulk glasses of oxides and oxynitrides, this method's mean error, and its root-mean-square error in a change, were: density 1% low and 5% (45 cases); Young's modulus 18% low and 21% (29 cases); index 1% high and 3% (34 cases); dielectric constant κ 3% low and 37% (76 cases); Tauc gap 13% low and 23% (31 cases, and 1 with no value). Over amorphous materials of all sorts, they were 1% high and 2% for 50 bond lengths, and 1% high and 13% for 53 coordination numbers. No formation energy or thermal conductivity was compared. Those cases had ε∞, the Born charges and the forces from VASP, so the index and κ with our DFT code's haven't been compared with measurements.", "properties": {"density": {"bar": "met", "least_change_taken_as_resolved": "12%"}, "Young's modulus": {"bar": "missed, with an error in a change of 21% (23% among films), against a bar of 11% and 64% for predicting no change", "least_change_taken_as_resolved": "26%"}, "refractive index": {"bar": "missed, with an error in a change of 4.1% among films, against a bar of 3.5% and 19% for predicting no change", "least_change_taken_as_resolved": "7%"}, "dielectric constant κ": {"bar": "missed, with an error in a change of 37% (45% among films), against a bar of 15% and 90% for predicting no change", "least_change_taken_as_resolved": "57%"}, "Tauc gap": {"bar": "missed, with an error in a change of 23%, against a bar of 9% and 39% for predicting no change", "least_change_taken_as_resolved": "26%"}, "mean bond length": {"bar": "missed, with an error in a change of 2.7% among films, against a bar of 2% and 22% for predicting no change", "least_change_taken_as_resolved": "4%"}, "mean coordination number": {"bar": "missed, with an error in a change of 13% (15% among films), against a bar of 10% and 69% for predicting no change", "least_change_taken_as_resolved": "17%"}}}, "atoms_in_the_cell": {"Al": 2, "Bi": 6, "Ge": 26, "O": 64}, "density_g_per_cm3": 4.583, "youngs_modulus_gpa": 50.132, "mean_coordination": 4.235, "mean_bond_length_angstrom": 1.871, "formation_energy_ev_per_atom": -1.741, "static_dielectric_constant": 8.138, "refractive_index": 1.777, "tauc_gap_ev": 4.39, "bulk_modulus_gpa": 35.804, "shear_modulus_gpa": 19.79, "electronic_dielectric_constant": 3.062, "hse06_gap_between_levels_at_gamma_ev": 4.716, "failures": [], "structure_from_the_learned_potential": {"cubic_cell_side_angstrom": 11.606, "positions_angstrom": {"Al": [[7.104, 4.658, 4.481], [3.483, 1.13, 5.494]], "Bi": [[11.387, 5.042, 6.624], [3.74, 4.73, 3.74], [1.44, 8.173, 0.333], [0.276, 11.356, 10.8], [1.471, 2.081, 7.97], [0.41, 4.345, 1.271]], "Ge": [[7.118, 5.881, 2.132], [5.647, 5.97, 7.135], [3.283, 1.389, 10.489], [1.931, 10.065, 6.124], [4.571, 3.164, 8.087], [11.577, 0.361, 2.348], [10.08, 6.202, 3.544], [7.355, 6.276, 9.68], [4.688, 10.048, 4.573], [6.985, 1.322, 8.538], [8.524, 9.592, 8.105], [7.272, 10.845, 10.722], [7.519, 3.84, 11.457], [3.1, 10.041, 8.992], [8.085, 0.154, 5.951], [11.566, 9.098, 3.712], [7.053, 1.731, 3.621], [8.741, 1.259, 1.025], [10.208, 7.69, 9.767], [4.724, 7.89, 2.268], [0.278, 4.965, 10.007], [1.242, 2.858, 4.299], [4.81, 2.63, 1.356], [9.788, 2.143, 7.544], [5.12, 8.288, 10.821], [5.477, 9.028, 7.149]], "O": [[5.598, 1.75, 2.648], [1.738, 9.747, 7.853], [8.626, 10.484, 9.645], [0.667, 3.095, 5.976], [1.508, 1.49, 10.421], [1.478, 4.483, 3.653], [4.657, 0.144, 4.734], [2.05, 0.221, 6.031], [8.656, 1.664, 8.778], [1.238, 5.735, 11.341], [8.606, 7.28, 10.364], [7.447, 0.167, 4.329], [4.078, 8.112, 0.631], [4.298, 10.206, 7.575], [4.447, 4.873, 7.797], [8.865, 10.307, 6.55], [1.102, 11.336, 1.176], [3.636, 0.1, 9.393], [2.858, 2.246, 4.296], [0.537, 9.294, 5.363], [7.179, 6.245, 7.948], [6.878, 8.986, 8.232], [3.652, 2.86, 9.564], [3.617, 3.789, 1.86], [3.942, 8.582, 9.596], [3.894, 2.24, 6.797], [6.361, 0.536, 9.969], [5.877, 3.416, 0.213], [3.98, 1.359, 0.459], [6.249, 9.545, 11.198], [10.726, 5.854, 1.97], [0.96, 8.572, 2.395], [1.911, 9.991, 10.501], [3.692, 6.719, 2.986], [0.988, 4.163, 8.617], [6.095, 5.511, 5.546], [10.27, 7.895, 3.936], [6.025, 9.378, 5.516], [10.918, 3.973, 11.048], [6.248, 2.866, 8.324], [3.19, 9.321, 5.148], [6.106, 4.726, 2.965], [10.353, 5.029, 4.767], [6.757, 0.349, 7.104], [9.285, 1.429, 6.016], [8.378, 2.064, 2.512], [4.744, 7.444, 7.112], [9.884, 3.872, 7.412], [6.412, 7.424, 1.894], [4.856, 9.488, 2.926], [7.898, 11.386, 0.659], [7.164, 2.975, 4.817], [8.249, 5.868, 3.56], [10.444, 0.896, 1.064], [11.062, 6.274, 9.149], [5.874, 6.743, 10.504], [8.057, 5.167, 0.884], [11.107, 8.559, 10.967], [7.655, 4.581, 9.913], [11.175, 1.303, 8.185], [10.901, 10.727, 3.37], [0.238, 1.888, 3.206], [9.874, 8.5, 8.243], [8.517, 2.435, 11.384]]}}, "structure_relaxed_by_dft": {"cubic_cell_side_angstrom": 11.521, "positions_angstrom": {"Al": [[7.013, 4.58, 4.453], [3.549, 1.226, 5.489]], "Bi": [[11.293, 4.981, 6.627], [3.669, 4.763, 3.738], [1.459, 8.107, 0.371], [0.204, 11.194, 10.645], [1.479, 2.0, 7.918], [0.377, 4.237, 1.303]], "Ge": [[7.018, 5.789, 2.094], [5.624, 5.985, 7.091], [3.169, 1.419, 10.458], [1.927, 10.084, 6.038], [4.529, 3.205, 8.163], [11.499, 0.298, 2.288], [9.962, 6.094, 3.572], [7.343, 6.255, 9.58], [4.707, 10.072, 4.503], [6.902, 1.215, 8.502], [8.499, 9.498, 8.028], [7.332, 10.668, 10.693], [7.419, 3.798, 11.293], [3.087, 10.044, 8.896], [8.024, 0.137, 5.865], [11.41, 9.012, 3.693], [7.002, 1.687, 3.556], [8.727, 1.27, 1.016], [10.165, 7.644, 9.691], [4.687, 7.9, 2.232], [0.262, 4.877, 9.962], [1.249, 2.82, 4.3], [4.745, 2.668, 1.33], [9.732, 2.05, 7.508], [5.142, 8.234, 10.724], [5.434, 9.042, 7.099]], "O": [[5.613, 1.694, 2.497], [1.712, 9.745, 7.764], [8.691, 10.315, 9.609], [0.652, 3.027, 5.969], [1.401, 1.481, 10.388], [1.395, 4.471, 3.672], [4.714, 0.26, 4.686], [2.081, 0.333, 5.969], [8.586, 1.518, 8.715], [1.203, 5.66, 11.318], [8.566, 7.26, 10.316], [7.44, 0.112, 4.218], [4.036, 8.09, 0.583], [4.235, 10.239, 7.434], [4.493, 4.924, 7.909], [8.819, 10.214, 6.472], [1.052, 11.071, 1.126], [3.548, 0.228, 9.251], [2.925, 2.351, 4.293], [0.499, 9.354, 5.307], [7.19, 6.3, 7.834], [6.811, 9.008, 8.22], [3.519, 2.932, 9.58], [3.529, 3.806, 1.848], [4.077, 8.646, 9.434], [3.884, 2.333, 6.811], [6.313, 0.335, 9.899], [5.744, 3.477, 0.129], [3.889, 1.36, 0.497], [6.354, 9.358, 11.249], [10.603, 5.758, 1.992], [0.927, 8.413, 2.434], [1.945, 9.917, 10.387], [3.623, 6.766, 2.962], [0.988, 4.106, 8.559], [5.977, 5.418, 5.51], [10.15, 7.788, 3.999], [6.017, 9.368, 5.463], [10.784, 3.891, 10.986], [6.169, 2.777, 8.471], [3.161, 9.368, 5.0], [5.996, 4.631, 2.936], [10.165, 4.899, 4.801], [6.669, 0.352, 6.994], [9.228, 1.414, 5.941], [8.367, 2.092, 2.499], [4.704, 7.45, 6.999], [9.82, 3.79, 7.475], [6.344, 7.348, 1.861], [4.889, 9.511, 2.85], [8.001, 11.239, 0.691], [7.038, 2.896, 4.795], [8.127, 5.785, 3.541], [10.46, 1.027, 1.014], [11.008, 6.214, 9.09], [5.827, 6.66, 10.378], [7.976, 5.082, 0.856], [11.053, 8.55, 10.879], [7.663, 4.557, 9.766], [11.099, 1.151, 8.129], [10.691, 10.599, 3.247], [0.332, 1.776, 3.204], [9.82, 8.36, 8.116], [8.336, 2.339, 11.235]]}}, "run_times": ["r²SCAN response to a field in our DFT code, 8 runs (98 to 103 atoms): 31 to 40 s each on one H100.", "r²SCAN+rVV10 relaxation in our DFT code, 4 runs (98 to 103 atoms): 56 to 110 s each on 8 vCPUs (AMD EPYC, Intel Xeon).", "r²SCAN+rVV10 force constants in our DFT code, along moves proposed by the learned potential PET-MAD-S 1.6, 4 runs (98 to 103 atoms): 142 to 314 s each on 8 vCPUs (AMD EPYC, Intel Xeon)."]}